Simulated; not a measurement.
{"formula": "YVGe", "space_group": "P4/nmm", "property": "orbital make-up of the electronic states", "method": {"name": "r²SCAN, with Löwdin's projections of the states", "program": "our DFT code", "known_error": "In our tests on 61 crystals, our DFT code and VASP agreed within 0.05 eV on a centre and 1 point on a share nine times in ten, but another choice of orbitals often changes a share by 10 to 60% of itself, and typically moves a centre by 0.1 eV, or by 0.3 for an early metal's d and 0.7 for a metal's p."}, "notes": ["Our DFT code projects the states on free atoms' orbitals, made orthogonal by Löwdin's method, and our own script averages over energy, so counts and shares are approximate.", "A shell's centre is the mean energy of the middle 80% of its filled states, over all its element's atoms, and its marks are the means around their 10% and 90% points. Its count includes its share of the bonds, so a formally empty shell has one too.", "Energies are from the Fermi level, and states are counted down to −17 eV. A shell may have gaps between its marks, so its centre is a mean and needn't be a level. Weight in a distant band can pull a mark far out, and the centre too.", "Densities of states are of both spins, and are converged to about 5%, except beside narrow peaks and in dips. Those at the Fermi level are averaged over about 0.1 eV, so beside a steep edge they take in its tail.", "The rest of the states lies in shells that aren't named, such as most elements' outer s, or in no orbital, as between the atoms. Most metals' empty p shells aren't projected on, so their neighbours' counts and shares take in part of that weight.", "The d shell of Y is wide enough to take in part of the neighbours' states, so its weight in the filled states and at the Fermi level can be too high.", "The remaining notes are on the crystal's structure and ground state.", "r²SCAN can give a metal moments that are too large, or that the real one lacks, and can choose the wrong order."], "structure": {"origin_choice": 2, "cell": {"a": 3.885, "c": 7.727}, "sites": [["Y", "2c", 0.25, 0.25, 0.3476], ["V", "2a", 0.75, 0.25, 0], ["Ge", "2c", 0.25, 0.25, 0.7765]], "relaxed_in": "r²SCAN", "starting_structure": "a calculated one from the Alexandria database"}, "values": {"filled_shells": {"Y 4d": {"electrons_per_atom": 2.1, "centre_eV": -1.84, "lower_mark_eV": -6.3, "upper_mark_eV": -0.4}, "V 3d": {"electrons_per_atom": 3.9, "centre_eV": -1.27, "lower_mark_eV": -3.3, "upper_mark_eV": -0.4}, "Ge 4s": {"electrons_per_atom": 1.3, "centre_eV": -8.75, "lower_mark_eV": -9.4, "upper_mark_eV": -7.0}, "Ge 4p": {"electrons_per_atom": 3.2, "centre_eV": -2.57, "lower_mark_eV": -4.1, "upper_mark_eV": -1.1}}, "states_at_the_fermi_level_per_eV_per_atom": 0.39, "mean_states_per_eV_per_atom_in_ranges_from_the_fermi_level": {"−1.5 to 0 eV": 0.98, "−0.3 to 0 eV": 0.56, "0 to 0.3 eV": 0.38, "0 to 1.5 eV": 0.79}, "shares_at_the_fermi_level_percent": {"V 3d": 64, "Y 4d": 27, "Ge 4p": 4, "the rest": 5}, "states_at_the_fermi_level_per_eV_per_atom_of_its_element": {"Y 4d": 0.32, "V 3d": 0.75, "Ge 4s": 0.003, "Ge 4p": 0.045}}, "ground_state": {"method": "r²SCAN", "program": "our DFT code", "energy_above_hull_meV_per_atom": 69, "magnetic_order": "ferromagnetic"}, "notes_on_the_results": {"notes": ["Within 1.5 eV of the Fermi level the density of states, per eV and atom and averaged over about 0.1 eV, is highest (1.82) at the upper end of that range. Within 1.5 eV of the Fermi level it is lowest (0.33) at the lower end of that range."]}, "run_times": {"this_property": ["Our DFT code, r²SCAN single point with density of states (6 atoms, 405 k-points, 2,601-point k-mesh for the density of states, spin-polarised): 16 s on 16 vCPUs (AMD EPYC)."]}}